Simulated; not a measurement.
{"formula": "SrFe(AsO4)2", "space_group": "C2/m", "property": "magnetocrystalline anisotropy and orbital moments", "method": {"name": "r²SCAN with spin–orbit coupling, in the projected form, by second variation", "program": "dft", "known_error": "Our tests hardly cover such a crystal, and so don't give its error. r²SCAN has no unique form for spins that can tilt. On 60 random magnets with small cells, in the DFT code but with older PAW data and coarser k-meshes, the spin–orbit part in its multicollinear form, which we trust less, differed from the projected form's by a median of 21%, and had the other sign for 6. In the projected form, second variation came within 10% of self-consistent runs for 56 of the 58 of those that had both."}, "notes": ["These values belong to the calculated collinear order, which may well not be the real one, and another order would have others.", "In the calculated order, spins are opposed in half of the Fe–Fe pairs at 4.79 Å and in all at 5.46 Å. The real crystal's pattern can be another.", "The anisotropy is for 0 K, and includes the dipolar energy. We haven't tested the orbital moments against measurements.", "An element's sites are numbered as they come in the structure.", "The remaining notes are on the crystal's structure and ground state.", "In our tests on oxides, the gap in r²SCAN with a U missed measured ones by 0.5 eV on average, and was about as often too wide as too narrow.", "r²SCAN+U can choose the wrong magnetic order, or give one to a crystal that really has none."], "caution": "Some of these results are doubtful; see the notes after them.", "structure": {"cell": {"a": 7.859, "b": 5.463, "c": 7.475, "beta": 95.24}, "sites": [["Sr", "2a", 0, 0, 0], ["Fe", "2c", 0, 0, 0.5], ["As", "4i", 0.3756, 0, 0.7147], ["O", "4i", 0.2323, 0, 0.5273], ["O", "4i", 0.3059, 0, 0.917], ["O", "8j", 0.0031, 0.2452, 0.3021]], "relaxed_in": "r²SCAN+U (U = 2.5 eV on Fe)", "starting_structure": "a guess, made by putting other elements into a structure that a learned potential had relaxed, and scaling its cell"}, "values": {"anisotropy_constant_MJ_per_m3": 0.034, "anisotropy_energy_meV_per_magnetic_atom": 0.034, "easy_axis": "[−0.11 0.08 1]", "hard_axis": "[1 0.02 0.21]", "direction_is_clear_of_the_known_error": false, "orbital_moments_μB": {"spins along [−0.11 0.08 1]": {"Fe": 0.004, "O1": 0.004}, "spins along [−0.01 1 −0.05]": {"Fe": 0.003, "O1": 0.003}}}, "ground_state": {"method": "r²SCAN+U", "program": "dft", "energy_above_hull_meV_per_atom": 92, "magnetic_order": "antiferromagnetic"}, "notes_on_the_results": {"notes": ["These values may be far off, even in sign, since it is an insulator whose Fe has 4 of one spin's d orbitals, and none of the other's, over 80% full.", "Spin–orbit coupling is added to the collinear state by second variation. In r²SCAN the spin moments within atomic spheres are Fe ±3.14, O1 ±0.04, O3 ±0.06 μB. This calculation leaves out the U, so its moments and gap differ from the ground state's. Without spin–orbit coupling, and on a rough k-mesh, the gap is about 0.8 eV.", "The easiest direction comes out as [−0.11 0.08 1]. Spins along [−0.01 1 −0.05] cost 0.034 meV per magnetic atom more, and along [1 0.02 0.21], the hardest, 1.085. The barrier between the first two is K = 0.034 MJ/m³. K is less than semilocal functionals usually miss by in an insulator, so which direction is easier isn't settled. The order has less symmetry than the crystal, and this is for the domain whose spins are reversed by the shortest step along [110] and kept by that along [1 −1 0].", "In meV per magnetic atom, the energy along [−0.01 1 −0.05] less that along [−0.11 0.08 1] is made of +0.0207 from spin–orbit coupling in second variation and +0.0133 from the dipolar fields between the atoms (without a sample's shape). Half the change in each element's spin–orbit energy is Sr +0.0009, Fe +0.0360, As −0.0082, O −0.0110. That splits what two elements cause together equally between them, and would add up to the first part if second order were exact.", "Orbital moments are means over a site's atoms, projected on orthogonalised (Löwdin) atomic orbitals, in second variation, and positive where parallel to the atom's spin.", "The dipolar part is summed over the spin density of the run without spin–orbit coupling. It leaves out each atom's field on itself, taking an atom to be all the points that lie nearest to it. With touching spheres as the atoms, it would be +0.0124 meV per magnetic atom, in place of +0.0133.", "In its projected form, r²SCAN sees the spin density only along the direction that is being tested, so a tilt of the spins away from that direction has no exchange field.", "The finest k-mesh has 432 points, with a smearing of 0.05 eV. The directions are compared by their free energies at that smearing. The PAW data and the cutoff, of 594 eV, are the defaults of the DFT code."]}, "run_times": {"this_property": ["r²SCAN single point (24 atoms, 54 k-points, spin-polarised): 24 s on 8 vCPUs (Intel Xeon).", "NumPy and SciPy, dipolar sum over the spin density: 8 s on 8 vCPUs (Intel Xeon).", "r²SCAN single point with force-theorem magnetic anisotropy, continued from the converged state (24 atoms, 54 k-points, 432-point k-mesh for the non-self-consistent bands, spin-polarised): 6.6 min on 8 vCPUs (Intel Xeon).", "Together these used 57 vCPU-minutes."]}}